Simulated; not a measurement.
{"formula": "NpPuO5", "space_group": "C2/c", "property": "band gap", "method": {"name": "HSE06, without phonons or spin–orbit coupling", "program": "dft", "known_error": "We have no test on such magnets, and in our tests on four magnetic dioxides of actinides HSE06 missed the measured gap by 0.3 eV on average."}, "notes": ["The least direct gap is taken within one spin.", "HSE06's band edges were sought on its k-mesh, at points where the ground state's bands lie at or near their edges, and where its own levels pointed to a narrower gap. So a place that symmetry doesn't fix is usually taken from those bands, and is only rough.", "Spin–orbit coupling, which is left out, splits a partly filled f shell, and may change this gap markedly.", "Coordinates of k are in the reciprocal axes of the conventional cell.", "The remaining notes are on the crystal's structure and ground state.", "A partly filled 5f shell has several states in r²SCAN, and a calculation can end in one that is up to 0.1 eV per atom above the lowest, with another gap and another ranking of the magnetic orders.", "The ground state's moments on neptunium and plutonium are the spins alone, without the orbital moments that spin–orbit coupling brings. The real moments on neptunium and plutonium, and their order, may be quite different, or they may vanish.", "r²SCAN puts the filled 5f levels of neptunium and plutonium too high and the empty ones too low, so the real gap may be much wider than r²SCAN's, as it was by 1.5 to 2 eV in our tests of three dioxides.", "r²SCAN can choose the wrong magnetic order, or give one to a crystal that really has none."], "caution": "Some of these results are doubtful; see the notes after them.", "values": {"band_gap_eV": 2.35, "gap_type": "indirect, but nearly direct", "valence_top_at": "Γ", "conduction_bottom_at": "near k = (0.61, 0, −0.06)", "least_direct_gap_eV": 2.37, "least_direct_gap_at": "Γ", "band_gap_with_spin_orbit_eV": null}, "structure": {"cell": {"a": 9.276, "b": 6.591, "c": 8.133, "beta": 115.67}, "sites": [["Np", "4e", 0, 0.4588, 0.25], ["Pu", "4a", 0, 0, 0], ["O", "4e", 0, 0.0995, 0.25], ["O", "8f", 0.0123, 0.2947, 0.9691], ["O", "8f", 0.2228, 0.4643, 0.3533]], "relaxed_in": "r²SCAN", "starting_structure": "a calculated one from the Alexandria database"}, "ground_state": {"method": "r²SCAN", "program": "dft", "energy_above_hull_meV_per_atom": 63, "band_gap_eV": 0.67, "band_gap_with_spin_orbit_eV": 0.64, "magnetic_order": "ferromagnetic"}, "notes_on_the_results": {"notes": ["Both edges belong to the majority spin.", "HSE06's state is the lower of two that were found with the d or f orbitals filled differently, by 21 meV per atom.", "HSE06 with spin–orbit coupling isn't set up here for magnets. The change that the coupling makes in r²SCAN would leave a gap of 2.32 eV, but what it does to this partly filled shell there needn't hold in HSE06."]}, "run_times": {"this_property": ["HSE06 single point with band energies, 2 runs (14 atoms, 45 k-points, bands at 6 k-points, spin-polarised): 7.1 to 11 min each on 16 vCPUs (Intel Xeon).", "PBEsol+U single point, 3 runs (14 atoms, 15 k-points, spin-polarised): 21 to 88 s each on 4 vCPUs (Intel Xeon), summing to 2.8 min.", "PBEsol+U search for the lowest filling of the orbitals (14 atoms, 15 k-points, spin-polarised, light settings): 2.0 min on 4 vCPUs (Intel Xeon).", "Together these used 5.0 vCPU-hours."]}}